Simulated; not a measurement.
{"formula": "Ba2MgAu3", "space_group": "Fmmm", "property": "electric field gradients and quadrupole couplings", "method": {"name": "r²SCAN", "program": "dft", "known_error": "These runs use's own PAW data, which differ from the ground state's."}, "notes": ["The gradients are for atoms at rest. Vzz is the tensor's principal value of largest size. A coupling is the size of eQVzz/h, for the isotope's tabulated quadrupole moment Q (Stone, IAEA, INDC(NDS)-0833, 2021). A site's number counts its element's sites in the structure's order.", "Spin–orbit coupling is left out, which can move the gradients at and beside Au. In our tests it moved some heavy elements' by next to nothing, and Bi's in Bi₂Se₃ by over half."], "caution": "Some of these results are doubtful; see the notes after them.", "structure": {"cell": {"a": 8.881, "b": 9.633, "c": 16.567}, "sites": [["Ba", "8f", 0.25, 0.25, 0.25], ["Ba", "8g", 0.2394, 0, 0], ["Mg", "8i", 0, 0, 0.3341], ["Au", "8i", 0, 0, 0.1728], ["Au", "16m", 0, 0.2395, 0.4138]], "relaxed_in": "r²SCAN", "starting_structure": "a calculated one from the Alexandria database"}, "values": {"sites": {"Ba1": {"Vzz_1e21_V_per_m2": 2.5, "asymmetry": 0.95, "isotope": "137Ba", "quadrupole_coupling_size_MHz": 14.2, "highest_NQR_line_MHz": 8.12}, "Ba2": {"Vzz_1e21_V_per_m2": 2.08, "asymmetry": 0.66, "isotope": "137Ba", "quadrupole_coupling_size_MHz": 11.9, "highest_NQR_line_MHz": 6.34}, "Mg": {"Vzz_1e21_V_per_m2": 2.37, "asymmetry": 0.01, "isotope": "25Mg", "quadrupole_coupling_size_MHz": 11.4, "highest_NQR_line_MHz": 3.42}, "Au1": {"Vzz_1e21_V_per_m2": 17.9, "asymmetry": 0.3, "Vzz_axis": "along a", "isotope": "197Au", "quadrupole_coupling_size_MHz": 236, "highest_NQR_line_MHz": 120}, "Au2": {"Vzz_1e21_V_per_m2": 21.8, "asymmetry": 0.25, "Vzz_axis": "along a", "isotope": "197Au", "quadrupole_coupling_size_MHz": 288, "highest_NQR_line_MHz": 145}}}, "ground_state": {"method": "r²SCAN", "program": "dft", "energy_above_hull_meV_per_atom": 75, "magnetic_order": "none"}, "notes_on_the_results": {"notes": ["By Löwdin's projections in the DFT code, Au1's d orbitals hold 9.76 electrons, and dxy + dx²−y² − (dxz + dyz)/2 − dz² is −0.01, with z along the axis of Vzz; Au2's d orbitals hold 9.76 electrons, and dxy + dx²−y² − (dxz + dyz)/2 − dz² is −0.01, with z along the axis of Vzz. These counts move charge from anions to cations, so they compare only between sites with like neighbours, and to about 0.03 electron. A positive imbalance makes Vzz more positive, but uneven p orbitals, which aren't counted, often outweigh it.", "The gradient at Au1 and Au2 is less sure than the known error says. Those of linear gold(I) were 11 to 38% too small, and those of square-planar gold(III) up to 1.9 mm/s off, most of all where the measured one is near zero.", "At Ba1, Ba2 and Mg, a coarser mesh of k-points may change the gradient by up to a quarter, or by 0.04 × 10²¹ V/m² where it is small.", "Where the asymmetry is near 1, Vzz's sign and axis say little."]}, "run_times": {"this_property": ["r²SCAN single point with electric field gradients (12 atoms, 512 k-points): 81 s on 4 vCPUs (Intel Xeon).", "r²SCAN single point with electric field gradients on a coarser k-mesh as a check (12 atoms, 256 k-points): 31 s on 4 vCPUs (Intel Xeon).", "r²SCAN single point (12 atoms, 256 k-points): 10 s on 16 vCPUs (AMD EPYC).", "Together these used 10 vCPU-minutes."]}}